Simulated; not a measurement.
{"material": "A free film of tetragonal (P4₂/nmc) HfO2 with (001) faces, 4 layers of cations thick, at its crystal's own lattice, bare", "series": ["A free film of tetragonal (P4₂/nmc) HfO2 with (001) faces, at its crystal's own lattice, bare. What changes is the thickness.", "A free film of HfO2 with faces that come from the fluorite cube's {100}, 4 layers of cations thick, at its crystal's own lattice, bare. What changes is the phase and its face.", "A free film of a compound in the phase tetragonal (P4₂/nmc) with (001) faces, 4 layers of cations thick, at its crystal's own lattice, bare. What changes is the compound.", "A free film of tetragonal (P4₂/nmc) HfO2 with (001) faces, 4 layers of cations thick, bare. What changes is the strain.", "A free film of tetragonal (P4₂/nmc) HfO2 with (001) faces, 4 layers of cations thick, at its crystal's own lattice, with both faces ended alike. What changes is the ending."], "method": "Plane-wave PAW DFT in VASP 6.6.1, with static nuclei and a 600 eV cutoff, on a neutral periodic film of Hf8O16 with 14 Å of vacuum and a dipole correction. It was cut from the crystal's r²SCAN+rVV10 structure (indexed on a cell of 3.565, 3.565 and 5.157 Å at 90.0°, 90.0° and 90.0°), with a face of 5.042 × 5.042 Å at 90.0°. Energies are on a 2×2 k-mesh that is shifted off Γ. Levels are on a 2×2 one with Γ, which can miss a band's edge, and so are HSE06's energies, as differences from r²SCAN+rVV10's. One-shot HSE06 is HSE06's energy and levels on r²SCAN+rVV10's orbitals, without self-consistency. There is no vibrational energy, substrate or electrode. The learned potential PET-MAD, with an electrostatic term of ours, relaxed 153 arrangements of a face on 1 cut between the layers of cations, with the inside held, and then 24 whole films. It also relaxed 3 starts made from the forms that like films take at another thickness or strain, in a smaller cell or in a like compound. With steps from PET-MAD, r²SCAN+rVV10 relaxed 2 structures, and this is the lowest that keeps the phase. The others ended -0.25 eV from it. No larger cell was searched, and no other phase unless this film or a like one fell into it. Every atom was free, with no symmetry. The other functionals' values are single points on that structure and on its crystal's. By our own marks, a film keeps its phase if at most a twentieth of its middle layers' bonds break, as few are new, and as vectors they lie within 0.3 Å of the crystal's on average, and keep 40% of the differences between their lengths. A bond that moves by over 1.2 Å counts as broken.", "known_errors": ["r²SCAN+rVV10's bare surface energies, as means over Wulff shapes, against 17 measured on oxides, nearly all by calorimetry on powders: 28% off on average (our mark is 25%), and 7 are too large in size; the changes between them are 79% off (mark 50%), and 37 of 49 go the right way. This missed our marks. The measurements disagree too: monoclinic ZrO2 has 3.45 J/m² by its heat of solution (Radha et al., 2009), and 1.93 by that of adsorbing water (Drazin and Castro, 2015).", "r²SCAN+rVV10's shifts of the outer atoms, against 18 from diffraction on TiO2, Al2O3, MgO and ZnO: 64% off on average (our mark is 40%), and 12 are too large in size; 16 of 18 have the right sign. This missed our marks.", "The crystals' ionisation energies in HSE06, one-shot or self-consistent, against 9 from photoemission on oxides and GaN: 7% off on average (our mark is 10%), and 3 are too large in size; the changes between them are 71% off (mark 50%), and 24 of 27 go the right way. This missed our marks.", "A search with twice the effort, from another seed, found a lower form, by over 0.02 J/m², in 0 of 40 bare films that keep their phase. The largest gain was 0.00 J/m², or 0% of their mean surface energy.", "The records give the forms so found, but a film with no such start may have missed as much.", "In PBEsol, Quantum ESPRESSO's energies for each area differ from VASP's by 1.1% on average, in 82 of our bare films.", "On average over the 348 of our bare HfO2 films that had both, one-shot HSE06 differs from self-consistent HSE06 by 0.3% in the energy for each area, +0.05 eV (+0.6%) in the ionisation energy and +0.13 eV (+2.5%) in the gap.", "Another code, our DFT code, with its own PAW files, puts the polar, antipolar and tetragonal crystals' r²SCAN+rVV10 energies over the monoclinic's within 2.1 meV per cation of VASP's, and within 3.5%."], "doubts": ["Some of these results are doubtful; see the notes after them."], "thickness_at_the_crystal's_density_nm": 1.03, "r²SCAN+rVV10_phase": "Of the 48 bonds that its middle has as cut, it has broken 0, and it has made 0 new. As vectors they lie 0.11 Å from the crystal's, and have 143% of the differences between their lengths. The coordination there is 5.6. So it keeps its phase. It is only metastable, as another film that was found lies 0.25 eV a cell (32 meV per cation) lower in r²SCAN+rVV10, at the same lattice. Of the 48 bonds that that one's middle has as cut, it has broken 6, and it has made 0 new. As vectors they lie 0.79 Å from the crystal's, and have -171% of the differences between their lengths. The coordination there is 6.1. So it has left its phase, as it was cut. Of the compound's crystals that we calculated, each turned and strained to fit, the nearest to its middle is monoclinic (P2₁/c), with the atoms a root-mean-square 0.28 Å off, and the next is non-polar orthorhombic (Pbcn), at 0.30 Å. That is no close fit.", "energies": {"about": "The film's energy over that of its crystal, for the area of its two faces, so it's their mean.", "surface_energy_J_per_m2": {"r²SCAN+rVV10": 1.753, "r²SCAN": 1.471, "PBEsol": 1.428, "LDA": 1.729, "one-shot HSE06": 1.322, "HSE06": 1.318, "spread_as_percent_of_the_main_value": 25}, "the_compound's_usual_phase": "monoclinic (P2₁/c)", "the_film's_energy_over_that_phase's_crystal_meV_per_cation": {"r²SCAN+rVV10": 823.0, "r²SCAN": 730.9, "PBEsol": 701.4, "LDA": 800.4, "one-shot HSE06": 679.8, "HSE06": 677.6}, "its_own_crystal's_part_of_that_meV_per_cation": {"r²SCAN+rVV10": 127.8, "r²SCAN": 147.5, "PBEsol": 134.8, "LDA": 114.6, "one-shot HSE06": 155.5, "HSE06": 154.7}}, "r²SCAN+rVV10_stress": {"about": "The film's stress beyond its crystal's, as the mean of its two faces. It's positive where a face would shrink, and x is along the cell's first axis.", "surface_stress_N_per_m": {"xx": 2.21, "yy": 2.21, "xy": -6.36}}, "levels_eV": {"the_top's_vacuum_over_the_bottom's": {"r²SCAN+rVV10": 0.0, "r²SCAN": 0.0, "PBEsol": 0.0, "LDA": 0.0, "HSE06": 0.0}, "about_the_edges": "Against the vacuum beside each face. The film's own edges are its last filled and first empty levels, wherever in the film they lie. The crystal's edges are those of the bulk, placed by the mean potential at the middle layers' cations, so they leave out surface states and confinement.", "the_film's_own_edges": {"r²SCAN+rVV10": {"top": {"ionisation_energy": 7.68, "electron_affinity": 3.44}, "bottom": {"ionisation_energy": 7.68, "electron_affinity": 3.45}, "gap": 4.24}, "one-shot HSE06": {"top": {"ionisation_energy": 8.46, "electron_affinity": 2.96}, "bottom": {"ionisation_energy": 8.46, "electron_affinity": 2.96}, "gap": 5.51}, "HSE06": {"top": {"ionisation_energy": 8.42, "electron_affinity": 3.03}, "bottom": {"ionisation_energy": 8.42, "electron_affinity": 3.03}, "gap": 5.39}}, "the_crystal's_edges": {"r²SCAN+rVV10": {"top": {"ionisation_energy": 8.18, "electron_affinity": 3.01}, "bottom": {"ionisation_energy": 8.18, "electron_affinity": 3.01}, "gap": 5.17}, "one-shot HSE06": {"top": {"ionisation_energy": 8.9, "electron_affinity": 2.55}, "bottom": {"ionisation_energy": 8.9, "electron_affinity": 2.55}, "gap": 6.35}, "HSE06": {"top": {"ionisation_energy": 8.92, "electron_affinity": 2.67}, "bottom": {"ionisation_energy": 8.92, "electron_affinity": 2.67}, "gap": 6.25}}}, "r²SCAN+rVV10_structure": {"about": "Coordinations are Hoppe's effective ones, with their weighted bond lengths. An anion's charge is Bader's, with its hydrogens'. A face's anions are those down to 1.2 Å under its outer layer of cations.", "space_group_within_0.05_A": "Pmn2_1", "its_cut_leaves_two_like_faces": true, "the_crystal": {"coordination": 6.8, "bond_A": 2.143, "bader_charge_e": 2.67, "anions": ["8 O on 4 cations at 2.21 Å, -1.33 e"]}, "layers_of_cations_from_the_top": {"coordination": [4.6, 5.6, 5.6, 4.6], "bond_A": [2.038, 2.092, 2.092, 2.038], "bader_charge_e": [2.59, 2.65, 2.65, 2.59]}, "spacings_between_them_A": [2.628, 2.618, 2.628], "their_changes_from_the_crystal's_percent": [1.9, 1.5, 1.9], "each_face's_anions_and_any_foreign_ones_inside": {"top": ["2 O on 2 cations at 2.01 Å, -1.26 e", "2 O on 4 cations at 2.24 Å, -1.33 e"], "bottom": ["2 O on 2 cations at 2.01 Å, -1.26 e", "2 O on 4 cations at 2.24 Å, -1.33 e"]}, "cell_A": [[5.042, 0.0, 0.0], [0.0, 5.042, 0.0], [0.0, 0.0, 23.7]], "fractional_positions": {"O": "0.7465 0.2514 0.7057; 0.2466 0.7523 0.7057; 0.2472 0.2523 0.6270; 0.7475 0.7498 0.6270; 0.7499 0.2480 0.5958; 0.2486 0.7509 0.5957; 0.2528 0.2482 0.5141; 0.7543 0.7477 0.5140; 0.7524 0.2472 0.4860; 0.2548 0.7486 0.4859; 0.2488 0.2493 0.4043; 0.7514 0.7479 0.4042; 0.7479 0.2497 0.3730; 0.2499 0.7495 0.3730; 0.2481 0.2499 0.2943; 0.7488 0.7500 0.2943", "Hf": "0.4963 0.5022 0.6663; 0.9962 0.0022 0.6659; 0.0023 0.4960 0.5554; 0.5024 0.9960 0.5550; 0.0023 0.9961 0.4449; 0.5023 0.4961 0.4446; 0.9983 0.5002 0.3340; 0.4983 0.0002 0.3337"}}, "notes_on_the_results": {"doubts": ["No barrier towards the lower film was calculated, so this one may only rest on a shoulder on the way there."]}, "run_times": ["a crystal's r²SCAN+rVV10 relaxation in VASP, with steps from PET-MAD, 6 runs (12 atoms): 264 to 519 s each on 8 vCPUs (AMD EPYC).", "a search of the faces with the learned potential PET-MAD, 2 runs (24 atoms): 126 to 367 s each on 16 vCPUs (Intel Xeon).", "a film's r²SCAN+rVV10 relaxation in VASP, with steps from PET-MAD, 3 runs (24 atoms): 234 to 331 s each on 16 vCPUs (AMD EPYC, Intel Xeon).", "relaxations with the learned potential PET-MAD (24 atoms): 51 s on 8 vCPUs (AMD EPYC).", "a film's single points in VASP, in r²SCAN+rVV10, r²SCAN, PBEsol and the LDA, with Bader's charges by critic2 (24 atoms): 293 s on 16 vCPUs (AMD EPYC).", "a film's one-shot HSE06 single point in VASP, after one in r²SCAN+rVV10 (24 atoms): 206 s on 16 vCPUs (AMD EPYC).", "a film's HSE06 single point in VASP, after one in r²SCAN+rVV10 (24 atoms): 890 s on 16 vCPUs (AMD EPYC).", "a crystal's single points in VASP, in r²SCAN+rVV10, r²SCAN, PBEsol and the LDA, with Bader's charges by critic2, 2 runs (12 atoms): 239 to 288 s each on 8 vCPUs (AMD EPYC).", "a crystal's one-shot HSE06 single point in VASP, after one in r²SCAN+rVV10, 3 runs (12 atoms): 135 to 173 s each on 8 vCPUs (AMD EPYC).", "a crystal's HSE06 single point in VASP, after one in r²SCAN+rVV10 (12 atoms): 555 s on 16 vCPUs (AMD EPYC).", "a crystal's HSE06 single point in VASP, after one in r²SCAN+rVV10, 2 runs (12 atoms): 583 to 947 s each on 32 vCPUs (AMD EPYC).", "a crystal's r²SCAN+rVV10 relaxation in VASP, with steps from PET-MAD, 3 runs (12 to 24 atoms): 415 to 482 s each on 16 vCPUs (AMD EPYC).", "a crystal's single points in VASP, in r²SCAN+rVV10, r²SCAN, PBEsol and the LDA, with Bader's charges by critic2 (12 atoms): 176 s on 16 vCPUs (AMD EPYC)."]}